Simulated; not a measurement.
{"material": "amorphous SiO₂/largely crystalline HfO₂ with an oxide layer of 75% Sn and 25% Mo", "family": "dipole layers between amorphous silica and largely crystalline hafnia", "design": {"dopant": "Sn", "codopant": "Mo", "share": 25}, "added_cations_1e14_per_cm2": {"Mo": 1.81, "Sn": 5.44}, "method": "Learned potentials made this structure. NEP89 quenched the two films, and PET-MAD relaxed them, and then, with every mass set to 25 u, melted the middle of the stack at 5000 K, held it at 3200 K for 4.5 ps, cooled it to 1400 K in 9 ps and then to 100 K, and relaxed it. r²SCAN at 500 eV (PAW, Γ point, dipole correction) then relaxed it for up to 12 steps, towards 0.12 eV/Å. Atoms tagged 0 stayed where the potentials put them, and those tagged 2 moved as one body. The undoped stacks' and crystalline oxides' values were calculated beforehand in the DFT code, with the same PAW files. A threshold shift is the vacuum step of a blank, which is the same stack with a layer of HfO₂, less this stack's.", "check_against_measurements": "This method missed its check: for six elements, differences between mean shifts were 0.32 V off, where 0.25 was allowed and predicting no change gives 0.44. That supports a large change's direction, and not its size. The other quantities are unchecked. No measured shift was compared for Mo. No measured shift was compared for Sn.", "limits": "There is no silicon channel, gate metal or fixed charge, and the layer was put at the interface by hand. The potentials have no explicit long-range electrostatics. PET-MAD's energies favour large dipoles more than r²SCAN's do, so it probably exaggerates differences between layers. The slab's free faces can set its gap. The melt's height is fixed by an assumed volume for each oxide, which the added thickness mostly repeats.", "note": "This is one small glass. Its step scatters from glass to glass by 0.6 to 1.2 V, depending on the layer, so only the mean of many is a prediction. A state's shares are as the DFT code divides it among the atoms, and another division would give other shares.", "zero_of_the_shifts": "The blank only adds HfO₂ to HfO₂, which should shift nothing, yet its vacuum step lies 0.26 ± 0.05 V from that of the stack with no layer, for an unknown cause. So the zero of these shifts is unsure by about that much, and those from the blank were mostly more negative than the measured ones. This layer's mean shift is negative from the blank and positive from the stack with no layer, so the calculation doesn't show which way it moves a threshold.", "threshold_shift_of_all_cells_V": {"mean": -0.128, "standard_error": 0.074, "cells": 120, "mean_from_the_stack_with_no_layer": 0.146}, "r2SCAN": {"vacuum_step_hafnia_less_silica_eV": -0.439, "slab_gap_eV": 1.83, "highest_filled_state_shares": {"O": 0.49, "Si": 0.03, "Hf": 0.0, "Sn": 0.48, "Mo": 0.0}, "lowest_empty_state_shares": {"O": 0.46, "Si": 0.04, "Hf": 0.0, "Sn": 0.17, "Mo": 0.33}, "threshold_shift_V": -0.949, "largest_force_left_eV_per_angstrom": 0.112, "dopants": {"Mo": {"effective_coordination_number": 3.86, "oxygen_bond_angstrom": 1.778, "share_of_its_oxygens_on_Si": 0.25, "share_of_its_oxygens_on_Hf": 0.12}, "Sn": {"effective_coordination_number": 4.51, "oxygen_bond_angstrom": 2.038, "share_of_its_oxygens_on_Si": 0.52, "share_of_its_oxygens_on_Hf": 0.26}}, "Si_O_Si_bridges": 42, "oxygens_on_one_Si": 12, "O_O_bonds": 1}, "structure_from_the_learned_potentials": {"cell_angstrom": [10.5, 10.5, 30.0], "elements": "O O O Si O O Si Si O O O O O O Si O O Si Si O O O Si O O Si Si Si Si O O O Si Si O O O O O O O O O Si O Si O O O O O O Si Si Si O Si O Si O Si O O Si O Si Si O O O O O O O Hf O O O Hf O O O Hf O O O O Hf Hf Hf O Hf Hf Hf O Hf Hf O Hf O Hf Hf O O O Hf Hf O O O O O Hf O O O Hf O O O Hf Hf O Hf O Hf Hf O O O O O O O O O Hf O O O O O O O O O O O Sn O O Sn Sn Sn O Mo O O O O Sn O Sn O O O Mo O O O", "tags": "00101011101100111000011000001111010101111000110011001100011111110000110021212221121112122211212111211121221221111212221222212111111222112222121211111111111111111111111111", "positions_angstrom": [[1.993, 1.491, 9.011], [4.124, 2.274, 7.614], [2.543, 1.024, 11.461], [9.264, 4.665, 6.09], [8.619, 8.946, 10.156], [5.684, 2.677, 5.583], [4.79, 10.073, 9.649], [3.803, 1.978, 11.108], [8.178, 1.009, 10.424], [8.797, 4.752, 7.645], [7.28, 8.807, 12.383], [1.256, 5.736, 9.764], [2.145, 7.383, 8.074], [10.11, 0.345, 8.767], [5.989, 5.533, 10.469], [1.388, 6.036, 14.767], [3.351, 3.286, 10.134], [0.971, 0.713, 8.004], [4.201, 2.12, 6.008], [4.209, 0.537, 5.646], [8.827, 8.846, 6.1], [4.419, 2.379, 12.543], [8.674, 10.376, 9.367], [0.707, 1.694, 6.721], [6.186, 9.282, 6.079], [2.077, 8.446, 6.842], [9.853, 7.606, 6.41], [4.667, 9.713, 6.467], [4.542, 1.164, 13.743], [1.778, 9.163, 12.402], [8.003, 3.569, 15.005], [6.588, 4.654, 9.236], [0.854, 7.152, 9.039], [9.082, 3.633, 13.776], [7.365, 2.613, 7.714], [4.396, 5.846, 10.279], [4.688, 10.034, 8.056], [3.567, 9.352, 10.467], [1.23, 6.647, 12.279], [0.681, 8.222, 10.253], [4.1, 10.256, 13.012], [10.065, 7.369, 8.036], [2.804, 2.816, 5.436], [7.881, 3.848, 8.631], [4.816, 1.136, 10.161], [8.996, 2.292, 11.073], [1.689, 9.894, 7.446], [1.978, 3.761, 7.712], [9.76, 5.086, 13.454], [6.901, 6.867, 10.589], [3.549, 8.567, 6.166], [7.71, 10.076, 8.103], [3.015, 10.006, 11.843], [0.863, 5.433, 13.38], [2.926, 2.761, 8.581], [8.186, 3.61, 5.417], [1.425, 3.113, 6.327], [6.078, 9.292, 10.121], [8.589, 9.211, 13.239], [9.026, 0.227, 13.375], [7.223, 8.433, 10.82], [8.389, 2.982, 12.463], [6.115, 0.966, 14.044], [0.678, 8.119, 11.857], [9.304, 6.249, 5.673], [7.235, 2.443, 6.091], [7.643, 9.903, 6.492], [7.726, 0.898, 5.801], [8.817, 3.402, 9.877], [1.653, 4.275, 12.518], [0.268, 4.088, 5.757], [0.856, 7.983, 5.858], [8.298, 4.879, 24.53], [9.412, 8.425, 20.91], [1.754, 3.127, 24.154], [9.373, 1.407, 20.921], [8.296, 1.38, 24.526], [0.282, 10.128, 22.769], [9.669, 8.377, 23.056], [6.705, 6.672, 18.904], [6.876, 8.408, 20.722], [0.28, 3.129, 22.767], [5.493, 8.442, 19.241], [4.148, 10.07, 18.942], [3.775, 2.57, 18.585], [3.005, 10.134, 22.571], [4.16, 8.401, 20.919], [1.754, 10.128, 24.157], [1.755, 6.626, 24.15], [7.005, 6.627, 24.158], [1.245, 3.107, 18.838], [2.711, 3.041, 20.339], [4.42, 8.379, 23.053], [2.753, 10.074, 20.39], [3.049, 8.38, 24.523], [7.962, 10.211, 20.515], [8.051, 6.666, 20.483], [9.535, 8.503, 17.165], [7.001, 3.127, 24.155], [1.607, 8.224, 20.502], [7.92, 3.179, 20.472], [0.049, 4.819, 19.228], [0.606, 1.378, 24.583], [9.524, 6.623, 19.094], [3.049, 4.877, 24.521], [9.668, 1.378, 23.055], [0.119, 1.318, 19.213], [5.857, 8.381, 24.583], [5.53, 3.126, 22.765], [4.51, 4.738, 17.253], [6.839, 1.433, 20.732], [2.229, 3.65, 16.132], [5.427, 1.345, 19.206], [3.007, 6.629, 22.567], [8.234, 8.576, 14.723], [5.533, 6.629, 22.768], [4.416, 1.377, 23.055], [0.608, 4.88, 24.581], [6.249, 6.207, 14.249], [8.256, 10.128, 22.572], [7.004, 10.128, 24.155], [9.666, 4.878, 23.056], [8.299, 8.378, 24.529], [5.503, 5.091, 19.235], [0.608, 8.375, 24.581], [2.797, 6.61, 20.388], [0.02, 8.477, 19.172], [3.871, 5.577, 12.983], [1.544, 6.477, 18.417], [1.624, 1.356, 20.667], [4.152, 4.779, 20.754], [8.255, 6.628, 22.573], [0.283, 6.627, 22.761], [5.856, 4.878, 24.58], [5.67, 1.779, 16.974], [1.63, 4.908, 20.548], [4.42, 4.877, 23.051], [5.854, 1.377, 24.581], [3.002, 3.123, 22.568], [3.047, 1.379, 24.531], [4.15, 1.414, 20.864], [8.252, 3.131, 22.571], [10.344, 2.804, 14.455], [5.535, 10.129, 22.762], [5.308, 3.597, 14.853], [3.623, 1.49, 15.022], [3.983, 5.756, 16.359], [9.387, 4.845, 20.936], [0.359, 2.96, 16.447], [6.617, 8.541, 17.025], [6.628, 10.203, 18.944], [0.506, 1.013, 13.309], [4.004, 2.819, 16.527], [1.934, 5.666, 16.622], [4.204, 6.771, 18.984], [8.097, 9.189, 16.422], [8.053, 0.484, 16.241], [9.305, 10.158, 19.043], [0.066, 1.242, 17.129], [6.35, 3.247, 19.044], [2.668, 5.309, 11.122], [9.818, 8.304, 12.65], [6.921, 1.989, 15.476], [6.172, 4.678, 11.883], [6.892, 4.98, 20.769], [1.305, 10.093, 18.919], [5.402, 4.933, 13.572], [9.24, 3.162, 18.943], [0.045, 4.821, 17.017], [10.474, 1.872, 11.487]]}, "structure_after_r2SCAN": {"cell_angstrom": [10.5, 10.5, 30.0], "elements": "O O O Si O O Si Si O O O O O O Si O O Si Si O O O Si O O Si Si Si Si O O O Si Si O O O O O O O O O Si O Si O O O O O O Si Si Si O Si O Si O Si O O Si O Si Si O O O O O O O Hf O O O Hf O O O Hf O O O O Hf Hf Hf O Hf Hf Hf O Hf Hf O Hf O Hf Hf O O O Hf Hf O O O O O Hf O O O Hf O O O Hf Hf O Hf O Hf Hf O O O O O O O O O Hf O O O O O O O O O O O Sn O O Sn Sn Sn O Mo O O O O Sn O Sn O O O Mo O O O", "tags": "00101011101100111000011000001111010101111000110011001100011111110000110021212221121112122211212111211121221221111212221222212111111222112222121211111111111111111111111111", "positions_angstrom": [[1.993, 1.491, 9.011], [4.124, 2.274, 7.614], [2.548, 0.992, 11.441], [9.264, 4.665, 6.09], [8.619, 8.958, 10.168], [5.684, 2.677, 5.583], [4.803, 10.084, 9.645], [3.784, 1.971, 11.075], [8.169, 1.032, 10.384], [8.797, 4.752, 7.645], [7.329, 8.754, 12.436], [1.246, 5.724, 9.732], [2.145, 7.383, 8.074], [10.11, 0.345, 8.767], [5.973, 5.56, 10.453], [1.328, 6.094, 14.645], [3.334, 3.29, 10.124], [0.971, 0.713, 8.004], [4.201, 2.12, 6.008], [4.209, 0.537, 5.646], [8.827, 8.846, 6.1], [4.423, 2.382, 12.482], [8.672, 10.379, 9.365], [0.707, 1.694, 6.721], [6.186, 9.282, 6.079], [2.077, 8.446, 6.842], [9.853, 7.606, 6.41], [4.667, 9.713, 6.467], [4.577, 1.166, 13.659], [1.851, 9.115, 12.407], [7.857, 3.655, 14.855], [6.602, 4.652, 9.255], [0.854, 7.152, 9.039], [9.001, 3.673, 13.693], [7.365, 2.613, 7.714], [4.383, 5.836, 10.206], [4.688, 10.034, 8.056], [3.577, 9.34, 10.431], [1.202, 6.633, 12.189], [0.714, 8.251, 10.226], [4.182, 10.243, 12.935], [10.065, 7.369, 8.036], [2.804, 2.816, 5.436], [7.881, 3.848, 8.631], [4.79, 1.154, 10.11], [9.0, 2.302, 11.027], [1.689, 9.894, 7.446], [1.978, 3.761, 7.712], [9.713, 5.1, 13.352], [6.859, 6.914, 10.544], [3.549, 8.567, 6.166], [7.71, 10.076, 8.103], [3.049, 9.984, 11.822], [0.813, 5.431, 13.284], [2.926, 2.761, 8.581], [8.186, 3.61, 5.417], [1.425, 3.113, 6.327], [6.104, 9.375, 10.186], [8.653, 9.282, 13.219], [9.013, 0.325, 13.144], [7.226, 8.455, 10.855], [8.356, 2.995, 12.378], [6.154, 1.025, 13.946], [0.712, 8.136, 11.831], [9.304, 6.249, 5.673], [7.235, 2.443, 6.091], [7.643, 9.903, 6.492], [7.726, 0.898, 5.801], [8.849, 3.41, 9.836], [1.629, 4.265, 12.466], [0.268, 4.088, 5.757], [0.856, 7.983, 5.858], [8.243, 4.834, 24.304], [9.364, 8.423, 20.644], [1.699, 3.081, 23.928], [9.332, 1.261, 20.646], [8.241, 1.334, 24.3], [0.227, 10.082, 22.543], [9.614, 8.331, 22.83], [6.597, 6.65, 18.716], [6.818, 8.366, 20.556], [0.225, 3.083, 22.541], [5.397, 8.397, 19.12], [4.047, 10.023, 18.737], [3.708, 2.532, 18.374], [2.95, 10.089, 22.345], [4.108, 8.374, 20.724], [1.7, 10.082, 23.931], [1.7, 6.58, 23.924], [6.95, 6.581, 23.932], [1.179, 3.066, 18.608], [2.66, 3.011, 20.132], [4.366, 8.334, 22.827], [2.697, 10.048, 20.208], [2.994, 8.334, 24.297], [7.924, 10.134, 20.252], [7.976, 6.637, 20.26], [10.216, 8.478, 16.871], [6.946, 3.081, 23.929], [1.583, 8.166, 20.335], [7.844, 3.138, 20.242], [-0.033, 4.775, 19.032], [0.551, 1.333, 24.357], [9.424, 6.565, 18.856], [2.994, 4.831, 24.295], [9.613, 1.332, 22.829], [0.1, 1.258, 18.999], [5.802, 8.336, 24.357], [5.476, 3.081, 22.539], [4.407, 4.74, 17.103], [6.805, 1.379, 20.493], [2.186, 3.655, 15.95], [5.367, 1.3, 18.998], [2.952, 6.583, 22.341], [8.54, 8.842, 14.775], [5.478, 6.584, 22.542], [4.361, 1.331, 22.829], [0.553, 4.835, 24.354], [6.124, 6.332, 14.286], [8.201, 10.082, 22.346], [6.949, 10.082, 23.929], [9.612, 4.832, 22.83], [8.244, 8.332, 24.302], [5.432, 5.058, 19.03], [0.553, 8.329, 24.355], [2.728, 6.536, 20.206], [0.072, 8.334, 18.945], [3.804, 5.712, 12.885], [1.46, 6.459, 18.281], [1.569, 1.349, 20.459], [4.086, 4.728, 20.545], [8.2, 6.582, 22.346], [0.228, 6.581, 22.535], [5.802, 4.832, 24.354], [5.639, 1.766, 16.805], [1.552, 4.846, 20.346], [4.365, 4.832, 22.825], [5.8, 1.331, 24.355], [2.947, 3.078, 22.342], [2.992, 1.334, 24.305], [4.096, 1.378, 20.648], [8.198, 3.086, 22.345], [10.222, 2.802, 14.388], [5.48, 10.083, 22.536], [5.163, 3.689, 14.749], [3.611, 1.455, 14.906], [3.89, 5.787, 16.226], [9.314, 4.793, 20.709], [0.358, 2.913, 16.34], [7.381, 8.506, 17.102], [6.505, 10.133, 18.768], [0.481, 1.075, 13.218], [3.972, 2.825, 16.341], [1.848, 5.663, 16.47], [4.118, 6.736, 18.807], [8.696, 9.381, 16.532], [8.26, 0.675, 16.187], [9.167, 10.028, 18.576], [0.254, 1.13, 16.922], [6.296, 3.216, 18.834], [2.663, 5.313, 11.088], [9.863, 8.361, 12.61], [7.004, 1.951, 15.41], [6.137, 4.777, 11.904], [6.827, 4.942, 20.551], [1.214, 10.042, 18.812], [5.313, 5.063, 13.564], [9.184, 3.094, 18.714], [-0.018, 4.781, 16.838], [10.497, 1.931, 11.404]]}, "run_times": ["melt and quench of 2 cells with the learned potential PET-MAD, 64 runs (170 atoms): 3,435 to 5,877 s each on 4 vCPUs (AMD EPYC, Intel Xeon).", "r²SCAN relaxation, 128 runs (170 atoms): 149 to 1,060 s each on 16 vCPUs (AMD EPYC, Intel Xeon).", "HSE06 single point, 3 runs (170 atoms): 478 to 799 s each on 16 vCPUs (AMD EPYC, Intel Xeon)."]}